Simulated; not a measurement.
{"formula": "NbCoIrZn", "space_group": "F-43m", "property": "orbital make-up of the electronic states", "method": {"name": "r²SCAN, with Löwdin's projections of the states", "program": "our DFT code", "known_error": "In our tests on 61 crystals, our DFT code and VASP agreed within 0.05 eV on a centre and 1 point on a share nine times in ten, but another choice of orbitals often changes a share by 10 to 60% of itself, and typically moves a centre by 0.1 eV, or by 0.3 for an early metal's d and 0.7 for a metal's p."}, "notes": ["Our DFT code projects the states on free atoms' orbitals, made orthogonal by Löwdin's method, and our own script averages over energy, so counts and shares are approximate.", "A shell's centre is the mean energy of the middle 80% of its filled states, over all its element's atoms, and its marks are the means around their 10% and 90% points. Its count includes its share of the bonds, so a formally empty shell has one too.", "In our tests against measurement (in arXiv:1505.05245 and arXiv:2007.11150), r²SCAN put the d states of Zn and Cd 1.6 to 3.2 eV too high.", "Energies are from the Fermi level, and states are counted down to −12 eV, or −17 for Nb 4d and Zn 3d. A shell may have gaps between its marks, so its centre is a mean and needn't be a level. Weight in a distant band can pull a mark far out, and the centre too.", "Densities of states are of both spins, and are converged to about 5%, except beside narrow peaks and in dips. Those at the Fermi level are averaged over about 0.1 eV, so beside a steep edge they take in its tail.", "The rest of the states lies in shells that aren't named, such as most elements' outer s, or in no orbital, as between the atoms. Most metals' empty p shells aren't projected on, so their neighbours' counts and shares take in part of that weight.", "These states are calculated without spin–orbit coupling, which would split Ir 5d.", "The remaining notes are on the crystal's structure and ground state.", "r²SCAN can give a metal moments that are too large, or that the real one lacks, and can choose the wrong order."], "caution": "The crystal's structure or ground state is in some doubt; see the notes after the results.", "structure": {"cell": {"a": 6.098}, "sites": [["Nb", "4a", 0, 0, 0], ["Co", "4c", 0.25, 0.25, 0.25], ["Ir", "4d", 0.75, 0.75, 0.75], ["Zn", "4b", 0.5, 0.5, 0.5]], "relaxed_in": "r²SCAN", "starting_structure": "a calculated one from the Open Quantum Materials Database"}, "values": {"filled_shells": {"Nb 4d": {"electrons_per_atom": 4.4, "centre_eV": -3.27, "lower_mark_eV": -6.0, "upper_mark_eV": -0.9}, "Co 3d": {"electrons_per_atom": 7.8, "centre_eV": -2.36, "lower_mark_eV": -4.2, "upper_mark_eV": -1.0}, "Ir 5d": {"electrons_per_atom": 8.1, "centre_eV": -3.44, "lower_mark_eV": -5.7, "upper_mark_eV": -1.5}, "Zn 3d": {"electrons_per_atom": 9.9, "centre_eV": -7.31, "lower_mark_eV": -7.5, "upper_mark_eV": -6.5}}, "states_at_the_fermi_level_per_eV_per_atom": 0.33, "mean_states_per_eV_per_atom_in_ranges_from_the_fermi_level": {"−1.5 to 0 eV": 0.71, "−0.3 to 0 eV": 0.28, "0 to 0.3 eV": 0.45, "0 to 1.5 eV": 0.57}, "shares_at_the_fermi_level_percent": {"Nb 4d": 37, "Co 3d": 24, "Ir 5d": 18, "Zn 3d": 1, "the rest": 21}, "states_at_the_fermi_level_per_eV_per_atom_of_its_element": {"Nb 4d": 0.49, "Co 3d": 0.31, "Ir 5d": 0.24, "Zn 3d": 0.009}}, "ground_state": {"method": "r²SCAN", "program": "our DFT code", "energy_above_hull_meV_per_atom": 0, "magnetic_order": "antiferromagnetic"}, "notes_on_the_results": {"notes": ["Within 1.5 eV of the Fermi level the density of states, per eV and atom and averaged over about 0.1 eV, is highest (1.48) at +1.25 eV. Within 1.5 eV of the Fermi level it is lowest (0.027) at +0.75 eV.", "The remaining notes are on the crystal's structure and ground state.", "In its magnetic order, a distortion strains the crystal by up to 0.4%, which is averaged out in the structure that is given."]}, "run_times": {"this_property": ["Our DFT code, r²SCAN single point with density of states (8 atoms, 384 k-points, 2,475-point k-mesh for the density of states, spin-polarised): 55 s on 16 vCPUs (AMD EPYC)."]}}